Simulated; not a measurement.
{"defect": "In in place of Hf", "place": "1.5 Å into the amorphous HfO₂ from interface 1, amorphous InGa₃Zn₂O₈ under amorphous HfO₂", "stack": "amorphous HfO₂ on amorphous InGa₃Zn₂O₈", "series": ["In on the Hf site of amorphous HfO₂ in a stack of amorphous HfO₂ on amorphous InGa₃Zn₂O₈, by its depth at interface 1, amorphous InGa₃Zn₂O₈ under amorphous HfO₂"], "model": "The clean cell has 260 atoms and is 11.0 × 11.0 Å in the plane. It repeats 14 Å of amorphous InGa₃Zn₂O₈ and 12 Å of amorphous HfO₂, with no vacuum. The periodic stack has 14 Å of amorphous InGa₃Zn₂O₈ and 12 Å of amorphous HfO₂, with two abrupt interfaces and no hydrogen. Both glasses were melted and quenched together, with walls to keep their cations from mixing, on the learned potential NEP89, and then annealed on the learned potential PET-MAD, while a restraint kept the layers from polarising along the normal. This one was chosen from 8 that r²SCAN relaxed, by their energies, gaps, built-in fields and odd coordinations. It was quenched as InGaZnO₄, and Ga then replaced half of the In, evenly in depth and on the sites with fewer neighbours. r²SCAN aged it by keeping whichever of 601 local disturbances lowered it, and relaxed its atoms and its period at a fixed area. The glass rearranged on that replacement, with atoms moving by up to 2.3 Å, so a site may have other neighbours than in the InGaZnO₄ stack. It is one model of many possible local structures.", "method": "Plane-wave PAW DFT in our DFT code, with waves that fade out about a cutoff of 510 eV and end at 561, the one k-point (¼, ¼, ¼) and 0.01 eV of Gaussian smearing. The meta-GGA r²SCAN and the screened hybrid HSE06 each relaxed all the atoms, at a fixed lattice. The learned potential PET-MAD, which knows no charge, relaxed 40 starts near this site and proposed 10 forms. Rough neutral single points, and then the relaxed states' orbitals, suggested which charges could be stable with the Fermi level between about 0.0 and 4.5 eV on HSE06's scale below. No charge past ±4 was tried, nor past ±2 in a cell that differs from the clean one only by an O atom or an added H. r²SCAN relaxed the likeliest forms, and some that were built by rule, with the charge 0 or −1. In each charge that it held, it also relaxed any new form among the lowest two that another learned potential found from those forms and 32 or more distortions. That search had two rounds, whose starts and forms are counted together, repeats included. The second had more and other distortions, and handed up to twice as many forms to r²SCAN. HSE06 relaxed the lowest of them and further starts, with the charge +1, 0 or −1. Each charge's lowest state was then solved again, in every functional, with a free spin and a search for lower electronic states. A charge counts only if it stays at the defect. Its periodic images are removed by this study's own solution of Komsa and Pasquarello's model, with a Gaussian charge and a fitted dipole between layers of calculated permittivity, lined up at the far atoms. As a check, HSE06 relaxed each state again in a cell of twice the area, without that search. A layer's band edges are calculated apart, in the same functional on a k-mesh, and lined up by the potential at its inner atoms. They are the bulk material's, and lack a thin layer's confinement, though a monolayer's are those of the lone sheet. A crystal's have r²SCAN's shift from spin–orbit coupling, which nothing else has, and a glass's lie in the tails of its bands. No energy has vibrations or temperature.", "known_errors": "Against 10 measured levels of dangling bonds at Si and SiC under SiO₂, HSE06 was 0.58 eV off on average (28% of the gap). That failed our check, as it did no better between like cases than predicting no change. On Si its +1/0 levels were on average 0.31 eV too low (28%), and its 0/−1 levels 0.13 eV too high (12%). On SiC those of a C adatom over a second-layer C, which may not be the measured centre, were 2.01 eV too high (62%). Against 46 measured levels of main-group defects in bulk crystals, placed in the middle of such stacks' channels, HSE06 gave a value for 43, and was 0.13 eV off on average (7% of the gap). That missed our marks, but beat predicting no change between like cases. Against 24 measured levels of transition metals placed likewise, HSE06 was 0.18 eV off on average (13% of the gap). That passed our check. Against 9 measured levels in insulators, which are less surely assigned, HSE06 gave a value for 7, and was 0.54 eV off on average (8% of the insulator's calculated gap), mostly too low. That missed our marks, but beat predicting no change between like cases. Against 36 measured valence offsets at insulators, HSE06 was 0.73 eV off on average (36% of their size), mostly too low. That missed our marks, but beat predicting no change between like cases. HSE06's isotropic hyperfine couplings were a median of 22% from 9 measured ones. That missed our marks, but beat predicting no change between like cases. A 4×4 k-mesh moved r²SCAN's formation energies of seven defects by up to 0.03 eV (about 1%) in a stack on Si that is 12 Å wide, and a Si vacancy's by 0.18 eV (about 5%) in one of 11 Å. The search for forms had one round unless the method says two, and it can miss a lower one, above all in a glass. After one round, a harder search put some charge over 0.1 eV lower in r²SCAN in 18 of 70 random defects, by 0.55 eV on average (19% of those formation energies) and up to 1.3. After two, a third round did so in 8 of 50 others, by 0.47 eV on average (23% of those formation energies) and up to 1.0. A state with fewer than two unpaired electrons had our DFT code's light search for lower electronic states, and its standard one lowered none of 180 such states. In 139 defects, VASP's r²SCAN levels on the same structures differed by 0.02 eV on average (0.8% of the first layer's HSE06 gap).", "notes": ["The defect may have further levels in its own layer's wider gap, since a charge whose orbital lies in the bands of amorphous InGa₃Zn₂O₈ can't be kept on it here.", "A level within about 1 eV of an edge of amorphous HfO₂ may be that of a carrier which the glass traps by itself, beside the defect.", "In HSE06 the valence band of amorphous HfO₂ reaches into the gap of amorphous InGa₃Zn₂O₈, to 0.55 eV, so a level or a Fermi level under that lies in that band."], "conventions": "Edges, levels and orbitals count from each functional's own valence edge of amorphous InGa₃Zn₂O₈, where that layer comes nearest to the defect. A formation energy has the Fermi level there, and exchanges atoms with tetragonal In and hcp Hf. A solid element has its r²SCAN structure, a dense k-mesh, and no spin unless it's Cr, Mn, Fe, Co or Ni. A hybrid's energy for a metal is a doubtful zero, as the program often warned there of an unstable state, and its search lowered Co and Ni by 0.1 to 0.3 eV an atom. Atoms keep their numbers in the clean stack. The near atoms' places count from the defect's centre, with z across the layers. Each is at its periodic image nearest that, so a bond may cross the cell's edge. An IAO charge is an atom's charge in our DFT code's intrinsic atomic orbitals. A distortion includes any shift of whole layers against each other, which so small a cell can exaggerate.", "the_site_in_the_clean_stack_in_HSE06": {"atoms": [{"atom": "Hf174", "bonds_angstrom": ["O 1.977", "O 2.006", "O 2.016", "O 2.018", "O 2.129"], "iao_charge": 1.57}]}, "band_edges_eV": {"HSE06": {"amorphous InGa₃Zn₂O₈": {"valence": 0.0, "conduction": 2.86}, "amorphous HfO₂": {"valence": 0.55, "conduction": 6.1}}, "HISS": {"amorphous InGa₃Zn₂O₈": {"valence": 0.0, "conduction": 3.81}, "amorphous HfO₂": {"valence": 0.59, "conduction": 6.94}}, "TASK": {"amorphous InGa₃Zn₂O₈": {"valence": 0.0, "conduction": 2.71}, "amorphous HfO₂": {"valence": 0.41, "conduction": 5.73}}, "r²SCAN": {"amorphous InGa₃Zn₂O₈": {"valence": 0.0, "conduction": 1.71}, "amorphous HfO₂": {"valence": 0.44, "conduction": 4.88}}}, "lowest held charges as the Fermi level rises through the gap of amorphous InGa₃Zn₂O₈": {"HSE06": ["0", "−1"], "HISS": ["0", "−1"], "TASK": ["0", "−1"], "r²SCAN": ["−1"]}, "charge_transition_levels": [{"charges": "0/−1", "eV": {"HSE06": 0.73, "HISS": 1.11, "TASK": 0.1}, "against amorphous InGa₃Zn₂O₈": {"in the gap": ["HSE06", "HISS", "TASK"]}, "in_HSE06": {"both_charges_can_be_the_lowest": true, "mass_weighted_distortion_angstrom_root_u": 4.9, "that without the shift of the whole amorphous InGa₃Zn₂O₈ against the rest": 4.4, "from the edges of amorphous InGa₃Zn₂O₈, eV": {"over_valence": 0.73, "under_conduction": 2.13}, "from the edges of amorphous HfO₂, eV": {"over_valence": 0.18, "under_conduction": 5.37}, "at the fixed atoms of charge 0": {"vertical_level_eV": 2.08, "relaxation_energy_eV": 1.35}, "eV in a cell of twice the area": 0.79}}], "charge_states": [{"charge": "0", "formation_energy_eV": {"HSE06": 8.14, "HISS": 8.51}, "in_HSE06": {"net_spin_moment_mu_B": 1, "atoms": [{"atom": "In261", "bonds_angstrom": {"O117": 2.05, "O210": 2.059, "O130": 2.06, "O201": 2.063, "O257": 2.382}, "iao_charge": 1.21}, {"atom": "O257", "bonds_angstrom": {"Zn51": 1.878, "Ga11": 1.884, "In261": 2.382}, "bond_angles_degrees": [88.2, 124.8, 141.8], "iao_charge": -0.69, "iao_charge_in_the_clean_stack": -0.98}, {"atom": "O191", "bonds_angstrom": {"Ga11": 1.804, "Zn41": 2.032, "In26": 2.113}, "bond_angles_degrees": [112.8, 120.4, 124.3], "iao_charge": -0.81, "iao_charge_in_the_clean_stack": -0.95}], "new_bonds_angstrom": {"O117–In261": 2.05, "O130–In261": 2.06, "O201–In261": 2.06, "O210–In261": 2.06, "O257–In261": 2.38}, "largest_move_of_a_host_atom_angstrom": {"within 5 Å": 0.31, "beyond": 0.16}, "hirshfeld_spins": {"O257": 0.59, "O191": 0.3}, "hyperfine_couplings_MHz": [{"atom": "O257", "isotope": "O-17", "isotropic": -45.4, "principal_values": [-245.5, 53.6, 55.7]}, {"atom": "O191", "isotope": "O-17", "isotropic": -24.1, "principal_values": [-131.3, 29.1, 29.9]}, {"atom": "In261", "isotope": "In-115", "isotropic": -80.4, "principal_values": [-82.9, -80.2, -78.0]}, {"atom": "Zn51", "isotope": "Zn-67", "isotropic": -25.1, "principal_values": [-29.1, -24.7, -21.4]}], "localised_orbitals": [{"eV": 1.67, "spin": "down", "filling": 0.0, "share_on_the_near_atoms": 0.61, "largest_shares": {"O257": 0.55, "O191": 0.28}}], "included_correction_for_periodic_images_eV": -0.02, "near_atoms_angstrom": {"In261": [0.0, 0.0, 0.0], "O117": [1.62, 1.14, 0.54], "O210": [-0.03, -1.99, -0.54], "O130": [-1.5, 1.2, -0.74], "O201": [-0.32, 0.03, 2.04], "O257": [0.47, 0.25, -2.32], "Ga11": [-1.24, 1.0, -2.53], "O89": [-2.74, -1.63, 0.32], "O137": [2.72, -1.88, 0.18], "Hf164": [1.1, 1.57, 2.7], "Hf173": [-1.14, -3.02, 0.91], "Hf178": [3.34, 0.1, 0.67], "O139": [0.18, -2.8, 2.43], "Hf161": [1.67, -3.19, -1.07], "O88": [2.71, 0.24, 2.62], "Hf167": [-0.48, -1.19, 3.66], "Hf143": [-2.55, 2.91, -0.4], "Zn51": [1.49, -0.51, -3.71], "O191": [-0.43, 2.48, -3.16], "Zn41": [0.02, 4.02, -1.92], "In26": [0.63, 2.57, -4.99]}}, "change of HSE06's formation energy in a cell of twice the area, eV": 0.0}, {"charge": "−1", "formation_energy_eV": {"HSE06": 8.87, "HISS": 9.61, "r²SCAN": 7.86}, "in_HSE06": {"net_spin_moment_mu_B": 0, "atoms": [{"atom": "In261", "bonds_angstrom": {"O210": 2.074, "O117": 2.077, "O130": 2.08, "O201": 2.12, "O257": 2.176}, "iao_charge": 1.22}], "new_bonds_angstrom": {"O117–In261": 2.08, "O130–In261": 2.08, "O201–In261": 2.12, "O210–In261": 2.07, "O257–In261": 2.18}, "largest_move_of_a_host_atom_angstrom": {"within 5 Å": 0.16, "beyond": 0.11}, "included_correction_for_periodic_images_eV": 0.07, "near_atoms_angstrom": {"In261": [0.04, -0.03, -0.12], "O201": [-0.29, -0.03, 1.98], "O117": [1.63, 1.13, 0.55], "O130": [-1.48, 1.22, -0.81], "O210": [-0.03, -2.07, -0.5], "O257": [0.51, 0.14, -2.23], "Ga11": [-1.02, 1.02, -2.61], "O89": [-2.74, -1.63, 0.34], "Hf164": [1.09, 1.53, 2.66], "O137": [2.72, -1.89, 0.18], "Hf173": [-1.13, -3.04, 0.92], "Hf178": [3.34, 0.09, 0.67], "O139": [0.19, -2.83, 2.44], "Hf161": [1.66, -3.21, -1.07], "O88": [2.72, 0.21, 2.62], "Hf143": [-2.55, 2.86, -0.45], "Hf167": [-0.47, -1.2, 3.64]}}, "change of HSE06's formation energy in a cell of twice the area, eV": 0.05}], "to_add_to_HSE06's_formation_energies_eV": {"with Hf from amorphous HfO₂ that is in equilibrium with the element O": -10.39}, "charges_tried_and_not_held": {"HSE06": {"+1": "a hole lay in the stack's own filled states, wholly or in part"}, "r²SCAN": {"0": "a hole lay in the stack's own filled states, wholly or in part"}}, "agreement_of_the_functionals": {"formation_energies_of_one_sign": "2 of 2"}, "run_times": ["r²SCAN relaxation in our DFT code, 5 runs (260 atoms): 161 to 905 s each on 16 vCPUs (AMD EPYC, AMD EPYC 9755).", "search of the defect's forms with the learned potential PET-MAD, 2 runs (260 atoms): 177 to 234 s each on 16 vCPUs (AMD EPYC, Intel Xeon).", "r²SCAN single point with a search for lower states in our DFT code (260 atoms): 201 s on 32 vCPUs (AMD EPYC).", "r²SCAN rough single points on the proposed forms in our DFT code, 4 runs (260 atoms): 74 to 332 s each on 16 vCPUs (AMD EPYC, AMD EPYC 9755, Intel Xeon).", "r²SCAN relaxation in our DFT code, 3 runs (260 atoms): 14 to 27 s each on one H100.", "relaxations with a learned potential, and not DFT, 2 runs (260 atoms): 7 to 13 s each on one shared H100.", "r²SCAN single point with a search for lower states in our DFT code (260 atoms): 20 s on one H100.", "HSE06 relaxation in our DFT code (260 atoms): 405 s on 32 vCPUs (AMD EPYC).", "HSE06 single point with a search for lower states in our DFT code (260 atoms): 1,134 s on 32 vCPUs (AMD EPYC).", "HSE06 relaxation in our DFT code, 5 runs (260 to 520 atoms): 26 to 181 s each on one H100.", "HSE06 single point with a search for lower states in our DFT code, 3 runs (260 atoms): 62 to 73 s each on one H100.", "HISS single point with a search for lower states in our DFT code, 2 runs (260 atoms): 83 to 98 s each on one H100.", "HISS single point with a search for lower states in our DFT code (260 atoms): 1,857 s on 32 vCPUs (Intel Xeon).", "TASK single point with a search for lower states in our DFT code, 2 runs (260 atoms): 19 to 24 s each on one H100.", "TASK single point with a search for lower states in our DFT code (260 atoms): 219 s on 32 vCPUs (AMD EPYC).", "HSE06 relaxation in our DFT code (520 atoms): 54 s on one H200."]}